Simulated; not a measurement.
{"formula": "SrB4S7", "space_group": "Pmn2_1", "property": "Raman spectrum", "method": {"name": "harmonic modes at Γ, from force constants, Born charges and Raman tensors by perturbation theory in r²SCAN, with Placzek's formula for a powder's areas at 532 nm and 300 K, off resonance", "program": "The DFT code, with our own scripts for the modes, their symmetries and their areas", "known_error": "In our tests on 40 insulators, half of 110 measured Raman lines were met within 1.4%, and nine in ten within 7%; the line of largest area was the one that is measured strongest in 8 of 10 crystals (whose spectra we took from memory), and no efficiency was set against a measured one."}, "notes": ["Strongest means of largest area. Widths aren't calculated, and a narrow line may stand taller.", "Only a few kinds of bond are examined in naming a mode's motion, so it may also stretch others.", "Polar modes are given at their transverse frequencies, with only the Raman area that is scattered within about 15 cm⁻¹ of those. Their longitudinal and oblique waves scatter at other frequencies, and are left out of the lines, the total and the shares.", "Stability away from Γ wasn't calculated.", "The remaining notes are on the crystal's structure and ground state.", "The gap in r²SCAN is typically 20 to 30% too narrow, by our tests."], "values": {"lines_allowed_by_symmetry": 69, "strongest_line_cm-1": 353, "strongest_line_percent_of_area": 12, "strongest_line_efficiency_1e-9_per_cm_per_sr": 140, "total_efficiency_1e-9_per_cm_per_sr": 1100, "lines": [{"frequency_cm-1": 65, "symmetry": "B2", "area_percent_of_strongest": 10, "kinetic_energy_and_motion": "Sr 89%"}, {"frequency_cm-1": 65, "symmetry": "A1", "area_percent_of_strongest": 35, "kinetic_energy_and_motion": "Sr 83%, S 16%"}, {"frequency_cm-1": 87, "symmetry": "B1", "area_percent_of_strongest": 2, "kinetic_energy_and_motion": "S 47%, Sr 45%"}, {"frequency_cm-1": 89, "symmetry": "A1", "area_percent_of_strongest": 3, "kinetic_energy_and_motion": "Sr 76%, S 20%"}, {"frequency_cm-1": 91, "symmetry": "B2", "area_percent_of_strongest": "<1", "kinetic_energy_and_motion": "Sr 69%, S 27%"}, {"frequency_cm-1": 96, "symmetry": "A2", "area_percent_of_strongest": "<1", "kinetic_energy_and_motion": "S 65%, Sr 22%"}, {"frequency_cm-1": 99, "symmetry": "A2", "area_percent_of_strongest": "<1", "kinetic_energy_and_motion": "Sr 72%, S 24%"}, {"frequency_cm-1": 110, "symmetry": "B1", "area_percent_of_strongest": "<1", "kinetic_energy_and_motion": "S 59%, Sr 29%"}, {"frequency_cm-1": 143, "symmetry": "A1", "area_percent_of_strongest": 10, "kinetic_energy_and_motion": "S 88%"}, {"frequency_cm-1": 150, "symmetry": "B2", "area_percent_of_strongest": 3, "kinetic_energy_and_motion": "S 84%"}, {"frequency_cm-1": 152, "symmetry": "A2", "area_percent_of_strongest": 28, "kinetic_energy_and_motion": "S 92%"}, {"frequency_cm-1": 158, "symmetry": "B2", "area_percent_of_strongest": "<1", "kinetic_energy_and_motion": "S 84%, B 16%"}, {"frequency_cm-1": 162, "symmetry": "A2", "area_percent_of_strongest": 2, "kinetic_energy_and_motion": "S 87%"}, {"frequency_cm-1": 172, "symmetry": "B1", "area_percent_of_strongest": 7, "kinetic_energy_and_motion": "S 97%"}, {"frequency_cm-1": 176, "symmetry": "A1", "area_percent_of_strongest": 22, "kinetic_energy_and_motion": "S 85%"}, {"frequency_cm-1": 180, "symmetry": "B2", "area_percent_of_strongest": "<1", "kinetic_energy_and_motion": "S 92%"}, {"frequency_cm-1": 202, "symmetry": "A1", "area_percent_of_strongest": 25, "kinetic_energy_and_motion": "S 93%"}, {"frequency_cm-1": 214, "symmetry": "A2", "area_percent_of_strongest": "<1", "kinetic_energy_and_motion": "S 92%"}, {"frequency_cm-1": 231, "symmetry": "B1", "area_percent_of_strongest": 27, "kinetic_energy_and_motion": "S 90%"}, {"frequency_cm-1": 238, "symmetry": "A1", "area_percent_of_strongest": 3, "kinetic_energy_and_motion": "S 93%"}, {"frequency_cm-1": 244, "symmetry": "B2", "area_percent_of_strongest": 3, "kinetic_energy_and_motion": "S 92%"}, {"frequency_cm-1": 251, "symmetry": "A2", "area_percent_of_strongest": 1, "kinetic_energy_and_motion": "S 83%, B 17%"}, {"frequency_cm-1": 255, "symmetry": "B1", "area_percent_of_strongest": 15, "kinetic_energy_and_motion": "S 93%"}, {"frequency_cm-1": 262, "symmetry": "B2", "area_percent_of_strongest": 7, "kinetic_energy_and_motion": "S 93%"}, {"frequency_cm-1": 263, "symmetry": "A1", "area_percent_of_strongest": 41, "kinetic_energy_and_motion": "S 95%"}, {"frequency_cm-1": 283, "symmetry": "A2", "area_percent_of_strongest": "<1", "kinetic_energy_and_motion": "S 91%"}, {"frequency_cm-1": 283, "symmetry": "B2", "area_percent_of_strongest": 4, "kinetic_energy_and_motion": "S 95%"}, {"frequency_cm-1": 290, "symmetry": "A1", "area_percent_of_strongest": 42, "kinetic_energy_and_motion": "S 88%"}, {"frequency_cm-1": 303, "symmetry": "B1", "area_percent_of_strongest": 12, "kinetic_energy_and_motion": "S 83%, B 17%"}, {"frequency_cm-1": 326, "symmetry": "A1", "area_percent_of_strongest": 42, "kinetic_energy_and_motion": "S 88%"}, {"frequency_cm-1": 326, "symmetry": "A2", "area_percent_of_strongest": 3, "kinetic_energy_and_motion": "S 90%"}, {"frequency_cm-1": 341, "symmetry": "B1", "area_percent_of_strongest": 13, "kinetic_energy_and_motion": "S 89%"}, {"frequency_cm-1": 345, "symmetry": "B2", "area_percent_of_strongest": "<1", "kinetic_energy_and_motion": "S 90%"}, {"frequency_cm-1": 353, "symmetry": "A2", "area_percent_of_strongest": "<1", "kinetic_energy_and_motion": "S 85%"}, {"frequency_cm-1": 353, "symmetry": "A1", "area_percent_of_strongest": 100, "kinetic_energy_and_motion": "S 87%"}, {"frequency_cm-1": 364, "symmetry": "B1", "area_percent_of_strongest": "<1", "kinetic_energy_and_motion": "S 88%"}, {"frequency_cm-1": 384, "symmetry": "A2", "area_percent_of_strongest": 61, "kinetic_energy_and_motion": "S 88%"}, {"frequency_cm-1": 388, "symmetry": "A1", "area_percent_of_strongest": 34, "kinetic_energy_and_motion": "S 87%"}, {"frequency_cm-1": 394, "symmetry": "B2", "area_percent_of_strongest": "<1", "kinetic_energy_and_motion": "S 86%"}, {"frequency_cm-1": 409, "symmetry": "B1", "area_percent_of_strongest": "<1", "kinetic_energy_and_motion": "S 92%"}, {"frequency_cm-1": 414, "symmetry": "B2", "area_percent_of_strongest": 2, "kinetic_energy_and_motion": "S 93%"}, {"frequency_cm-1": 436, "symmetry": "B2", "area_percent_of_strongest": "<1", "kinetic_energy_and_motion": "S 98%"}, {"frequency_cm-1": 437, "symmetry": "B1", "area_percent_of_strongest": 5, "kinetic_energy_and_motion": "S 100%"}, {"frequency_cm-1": 438, "symmetry": "A1", "area_percent_of_strongest": 6, "kinetic_energy_and_motion": "S 95%"}, {"frequency_cm-1": 439, "symmetry": "A2", "area_percent_of_strongest": 5, "kinetic_energy_and_motion": "S 97%"}, {"frequency_cm-1": 551, "symmetry": "B1", "area_percent_of_strongest": 13, "kinetic_energy_and_motion": "B 87%; stretches B–S"}, {"frequency_cm-1": 553, "symmetry": "A2", "area_percent_of_strongest": "<1", "kinetic_energy_and_motion": "B 78%, S 22%; stretches B–S"}, {"frequency_cm-1": 554, "symmetry": "A1", "area_percent_of_strongest": 33, "kinetic_energy_and_motion": "B 78%, S 22%; stretches B–S"}, {"frequency_cm-1": 562, "symmetry": "B2", "area_percent_of_strongest": 13, "kinetic_energy_and_motion": "B 85%; stretches B–S"}, {"frequency_cm-1": 603, "symmetry": "A2", "area_percent_of_strongest": 4, "kinetic_energy_and_motion": "B 80%, S 20%; stretches B–S"}, {"frequency_cm-1": 612, "symmetry": "A1", "area_percent_of_strongest": 28, "kinetic_energy_and_motion": "B 81%, S 19%; stretches B–S"}, {"frequency_cm-1": 625, "symmetry": "B1", "area_percent_of_strongest": 4, "kinetic_energy_and_motion": "B 76%, S 24%; stretches B–S"}, {"frequency_cm-1": 629, "symmetry": "B2", "area_percent_of_strongest": 3, "kinetic_energy_and_motion": "B 87%; stretches B–S"}, {"frequency_cm-1": 630, "symmetry": "A2", "area_percent_of_strongest": 1, "kinetic_energy_and_motion": "B 85%; stretches B–S"}, {"frequency_cm-1": 633, "symmetry": "B1", "area_percent_of_strongest": 9, "kinetic_energy_and_motion": "B 84%, S 16%; stretches B–S"}, {"frequency_cm-1": 661, "symmetry": "A1", "area_percent_of_strongest": 51, "kinetic_energy_and_motion": "B 83%, S 17%; stretches B–S"}, {"frequency_cm-1": 661, "symmetry": "B2", "area_percent_of_strongest": 12, "kinetic_energy_and_motion": "B 78%, S 22%; stretches B–S"}, {"frequency_cm-1": 667, "symmetry": "A1", "area_percent_of_strongest": 12, "kinetic_energy_and_motion": "B 85%, S 15%; stretches B–S"}, {"frequency_cm-1": 668, "symmetry": "B1", "area_percent_of_strongest": 9, "kinetic_energy_and_motion": "B 84%, S 16%; stretches B–S"}, {"frequency_cm-1": 674, "symmetry": "A2", "area_percent_of_strongest": 23, "kinetic_energy_and_motion": "B 82%, S 18%; stretches B–S"}, {"frequency_cm-1": 675, "symmetry": "A2", "area_percent_of_strongest": 3, "kinetic_energy_and_motion": "B 80%, S 20%; stretches B–S"}, {"frequency_cm-1": 684, "symmetry": "B2", "area_percent_of_strongest": 3, "kinetic_energy_and_motion": "B 85%; stretches B–S"}, {"frequency_cm-1": 685, "symmetry": "A1", "area_percent_of_strongest": 3, "kinetic_energy_and_motion": "B 87%; stretches B–S"}, {"frequency_cm-1": 687, "symmetry": "B1", "area_percent_of_strongest": 2, "kinetic_energy_and_motion": "B 86%; stretches B–S"}, {"frequency_cm-1": 702, "symmetry": "B2", "area_percent_of_strongest": 15, "kinetic_energy_and_motion": "B 90%; stretches B–S"}, {"frequency_cm-1": 743, "symmetry": "A2", "area_percent_of_strongest": 5, "kinetic_energy_and_motion": "B 86%; stretches B–S"}, {"frequency_cm-1": 749, "symmetry": "A1", "area_percent_of_strongest": 7, "kinetic_energy_and_motion": "B 85%, S 15%; stretches B–S"}, {"frequency_cm-1": 750, "symmetry": "B1", "area_percent_of_strongest": "<1", "kinetic_energy_and_motion": "B 84%, S 16%; stretches B–S"}, {"frequency_cm-1": 782, "symmetry": "B2", "area_percent_of_strongest": 2, "kinetic_energy_and_motion": "B 83%, S 17%; stretches B–S"}], "optical_modes_by_where_symmetry_allows_them": {"Raman": "17A2", "Raman and infrared": "18A1 + 16B1 + 18B2"}, "mean_electronic_permittivity": 5.92}, "structure": {"cell": {"a": 13.227, "b": 5.511, "c": 5.321}, "sites": [["Sr", "2a", 0, 0.1918, 0], ["B", "4b", 0.1232, 0.6716, 0.4073], ["B", "4b", 0.248, 0.1755, 0.4263], ["S", "2a", 0, 0.8172, 0.5263], ["S", "4b", 0.1252, 0.337, 0.5013], ["S", "4b", 0.1259, 0.7137, 0.0487], ["S", "4b", 0.2392, 0.8418, 0.549]], "relaxed_in": "r²SCAN", "starting_structure": "a calculated one from the Alexandria database"}, "ground_state": {"method": "r²SCAN", "program": "dft", "energy_above_hull_meV_per_atom": 15, "magnetic_order": "none"}, "notes_on_the_results": {"notes": ["In the vibration at 353 cm⁻¹, with the largest move of an atom taken as 0.1 Å, the first-order changes of length include −0.01 to +0.07 Å for B–S (1.89 to 2.02 Å long, and changing most at 1.95) and −0.05 to +0.03 Å for Sr–S (3.13 to 3.48 Å long, and changing most at 3.23).", "For the three strongest lines, the sites with at least 15% of the kinetic energy are: S3 (44%) and S2 (26%) in the A1 line at 353 cm⁻¹; S4 (34%), S2 (28%) and S3 (15%) in the A2 line at 384 cm⁻¹; B1 (69%) in the A1 line at 661 cm⁻¹. An element's sites are numbered in the structure's order."]}, "run_times": {"this_property": ["r²SCAN DFPT Γ-point phonons, permittivity and Born charges with their ground state (24 atoms, 24 k-points, further k-points of its own for the field's response): 71 s on 16 vCPUs (AMD EPYC).", "r²SCAN DFPT Raman tensors and χ⁽²⁾ with their ground state (24 atoms, 18 k-points, 40-point k-mesh for the density and further k-points of its own for the field's response): 4.8 min on 16 vCPUs (AMD EPYC).", "Together these used 95 vCPU-minutes."]}}